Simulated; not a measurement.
{"formula": "Ba4Cu3TiO9", "space_group": "Pm-3n", "property": "magnetic ground state among collinear orders", "method": {"name": "r²SCAN", "program": "dft", "known_error": "On insulators without a U in our tests, it told rightly whether a magnet has a net moment or is an antiferromagnet in 124 of 135, missed measured ordered moments by 0.4 μB on average, and gave an order to 9 of 22 that really have none. Its competing phases and elements may have used any of our builds. Put on one zero, their energies agreed within 0.13 meV per atom in nine of ten, but about one magnetic run in fifty ended in another state."}, "notes": ["The moments are spins alone, and a site's is that within a sphere whose radius is about 0.4 of its atom's shortest bond.", "A label such as O2 counts that element's sites, in the structure's order."], "caution": "Some of these results are doubtful; see the notes after them.", "values": {"magnetic_order": "antiferromagnetic", "kind_of_order_is_decided_in_this_method": true, "net_moment_μB_per_formula_unit": 0.0, "site_moments_μB": {"Cu": [0.49, -0.49], "Ti": [0.05, -0.05], "O2": [0.06, -0.06]}, "list_of_orders": [{"order": "the ground state's order (spins opposed in all of the bridged Cu–Cu pairs at 3.94 Å, all of the other Cu–Cu pairs at 3.94 Å and none of the Cu–Cu pairs at 5.57 Å)", "energy_meV_per_magnetic_atom": -77}, {"order": "spins opposed in all of the bridged Cu–Cu pairs at 3.94 Å, 1/3 of the other Cu–Cu pairs at 3.94 Å and 2/3 of the Cu–Cu pairs at 5.57 Å", "energy_meV_per_magnetic_atom": -76}, {"order": "spins opposed in all of the bridged Cu–Cu pairs at 3.94 Å, none of the other Cu–Cu pairs at 3.94 Å and all of the Cu–Cu pairs at 5.57 Å (0.5 μB on only 2/3 of the Cu)", "energy_meV_per_magnetic_atom": -51}, {"order": "no moments", "energy_meV_per_magnetic_atom": 0}]}, "structure": {"cell": {"a": 7.876}, "sites": [["Ba", "8e", 0.25, 0.25, 0.25], ["Cu", "6b", 0, 0.5, 0.5], ["Ti", "2a", 0, 0, 0], ["O", "6c", 0.25, 0, 0.5], ["O", "12f", 0.2538, 0, 0]], "relaxed_in": "r²SCAN", "starting_structure": "a calculated one from the Materials Project"}, "ground_state": {"method": "r²SCAN", "program": "dft", "energy_above_hull_meV_per_atom": 23}, "notes_on_the_results": {"notes": ["By their coarse meshes of k-points, the list's energies can be several meV off.", "Spins are opposed in all of the Cu–Cu pairs at 3.94 Å and in none at 5.57 Å. The spins form alternating (111) layers, 2.3 Å apart. The pairs that O bridges at over 140° are Cu–O–Cu at 3.94 Å (180°), all opposed.", "This is the lowest state found from 14 collinear starts. The list's distances and energies, per Cu, are from rougher runs with fewer k-points, on the structure relaxed from parallel spins. With the full k-points, and relaxed only where that promised a gain, this state lies 72 meV per Cu below the state without moments. Relaxing this order promised next to no gain, so its structure is the one to which the parallel start relaxed. The list leaves out further states, from −26 up. In the list, the states at −51 and 0 are metals.", "Without a U, the gap in r²SCAN of a compound with moments on an open d shell can be several times too narrow."]}}